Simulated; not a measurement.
{"material": "amorphous Y₆₅Zr₁₉Hf₁₀Ta₆ oxide", "family": "amorphous high-κ oxides", "design": {"base": "Y", "second": "Hf", "second_percent": 10, "third": "Zr", "third_percent": 19, "fourth": "Ta", "fourth_percent": 6, "nitrogen": 0}, "nominal_atomic_percent": {"Hf": 3.7, "O": 63.03, "Ta": 2.22, "Y": 24.03, "Zr": 7.02}, "method": "One cell of this glass, which learned potentials quenched from the melt and DFT then relaxed. One cell's values scatter about the glass's. Springs kept the hot anions from pairing. So fast a quench leaves more disorder than a real glass has, and the composition may really crystallise or unmix. VASP then calculated the cells in r²SCAN+rVV10 at one k-point, without spin. A cell counts as relaxed if no force is over 0.15 eV/Å. A learned potential proposes how the ions follow a strain or a field, and directions in which it slides are pinned. That can leave one cell's modulus a fifth too high. The moduli are Voigt's averages, an upper bound. Neighbours are counted within 1.32 times the cation's usual distance to its three nearest anions, and their means are over the cations. The mean bond length averages each kind of bond's median. The formation energy is from the elements' crystals and molecules, whose runs had their own cutoff and k-meshes, with no correction. The electrons' responses are plain r²SCAN's. The spectrum is of independent electrons on a finer mesh, with the empty bands raised by HSE06's shift. Tauc's line is fitted where α is 30,000 to 200,000 per cm, and no gap is given where it ends well below the cells' lowest transitions. The index is at 633 nm, from ε∞ in a finite field, with that spectrum's dispersion.", "check_against_measurements": {"summary": "Against measurements on dense films and bulk glasses of oxides and oxynitrides, this method's mean error, and its root-mean-square error in a change, were: density 1% low and 5% (45 cases); Young's modulus 18% low and 21% (29 cases); index 1% high and 3% (34 cases); dielectric constant κ 3% low and 37% (76 cases); Tauc gap 13% low and 23% (31 cases, and 1 with no value). Over amorphous materials of all sorts, they were 1% high and 2% for 50 bond lengths, and 1% high and 13% for 53 coordination numbers. No formation energy or thermal conductivity was compared.", "properties": {"density": {"bar": "met", "least_change_taken_as_resolved": "12%"}, "Young's modulus": {"bar": "missed, with an error in a change of 21% (23% among films), against a bar of 11% and 64% for predicting no change", "least_change_taken_as_resolved": "26%"}, "refractive index": {"bar": "missed, with an error in a change of 4.1% among films, against a bar of 3.5% and 19% for predicting no change", "least_change_taken_as_resolved": "7%"}, "dielectric constant κ": {"bar": "missed, with an error in a change of 37% (45% among films), against a bar of 15% and 90% for predicting no change", "least_change_taken_as_resolved": "57%"}, "Tauc gap": {"bar": "missed, with an error in a change of 23%, against a bar of 9% and 39% for predicting no change", "least_change_taken_as_resolved": "26%"}, "mean bond length": {"bar": "missed, with an error in a change of 2.7% among films, against a bar of 2% and 22% for predicting no change", "least_change_taken_as_resolved": "4%"}, "mean coordination number": {"bar": "missed, with an error in a change of 13% (15% among films), against a bar of 10% and 69% for predicting no change", "least_change_taken_as_resolved": "17%"}}}, "atoms_in_the_cell": {"Hf": 4, "O": 63, "Ta": 2, "Y": 24, "Zr": 7}, "density_g_per_cm3": 5.843, "youngs_modulus_gpa": 106.356, "mean_coordination": 6.189, "mean_bond_length_angstrom": 2.22, "formation_energy_ev_per_atom": -3.748, "bulk_modulus_gpa": 96.269, "shear_modulus_gpa": 40.413, "failures": [], "structure_from_the_learned_potential": {"cubic_cell_side_angstrom": 11.142, "positions_angstrom": {"Hf": [[0.745, 4.102, 5.836], [9.846, 1.698, 6.798], [2.766, 0.457, 10.161], [2.585, 8.41, 10.607]], "O": [[1.775, 1.29, 8.512], [10.032, 3.619, 2.132], [3.827, 10.356, 3.28], [1.06, 0.534, 3.231], [1.558, 1.702, 0.141], [9.452, 1.026, 2.961], [6.607, 2.62, 4.374], [2.939, 7.921, 4.116], [7.21, 2.481, 1.019], [10.006, 1.134, 0.096], [4.593, 1.987, 5.772], [2.083, 2.672, 5.739], [6.698, 10.652, 2.521], [7.58, 4.845, 2.911], [4.104, 2.088, 10.021], [7.557, 3.892, 9.942], [2.379, 7.659, 1.248], [10.807, 11.011, 6.335], [3.945, 10.736, 8.693], [8.809, 6.246, 7.594], [5.125, 5.346, 3.537], [1.693, 4.896, 1.462], [6.846, 0.406, 8.188], [10.465, 7.69, 5.921], [5.046, 7.312, 1.702], [7.852, 8.431, 6.077], [4.807, 8.675, 10.536], [3.113, 10.72, 5.853], [10.11, 9.137, 8.576], [10.339, 4.402, 10.361], [3.094, 10.264, 0.57], [0.875, 9.64, 4.644], [3.719, 2.518, 2.505], [10.662, 2.053, 4.936], [1.796, 4.148, 9.877], [9.828, 0.856, 8.602], [10.241, 6.376, 1.06], [6.835, 5.657, 5.968], [4.663, 7.884, 6.693], [8.22, 2.818, 6.46], [4.815, 4.623, 0.751], [3.745, 4.609, 6.914], [8.84, 9.499, 0.551], [1.089, 5.761, 6.92], [0.189, 7.524, 3.247], [6.002, 6.008, 8.616], [1.836, 8.217, 7.019], [1.526, 9.974, 9.633], [1.65, 5.454, 4.341], [5.892, 2.886, 7.73], [8.418, 0.337, 5.657], [10.142, 4.746, 4.79], [7.028, 8.788, 8.599], [5.883, 10.59, 5.549], [5.862, 8.196, 3.884], [3.353, 6.691, 9.835], [8.258, 7.496, 3.24], [7.258, 6.421, 0.893], [10.895, 3.288, 7.463], [6.191, 0.021, 10.936], [0.83, 7.295, 9.898], [9.651, 9.724, 3.521], [0.24, 9.414, 1.102]], "Ta": [[6.578, 6.596, 2.71], [10.704, 11.078, 4.374]], "Y": [[5.417, 6.41, 10.703], [6.325, 2.126, 9.892], [10.502, 10.255, 10.37], [3.083, 3.382, 0.44], [3.258, 6.214, 2.673], [10.721, 7.17, 8.021], [1.849, 9.439, 2.6], [11.133, 5.371, 2.852], [3.116, 1.252, 4.261], [8.083, 0.419, 1.218], [5.761, 3.315, 2.379], [7.631, 4.467, 7.929], [0.101, 2.512, 9.561], [0.008, 1.807, 1.756], [1.589, 10.367, 7.313], [8.56, 4.542, 0.633], [3.487, 2.571, 7.615], [5.273, 4.254, 5.467], [8.787, 2.994, 3.983], [7.513, 9.693, 4.252], [8.829, 6.52, 5.285], [3.129, 6.469, 7.718], [8.56, 10.039, 7.482], [5.087, 9.674, 1.552]], "Zr": [[6.501, 1.361, 6.243], [0.737, 5.56, 10.855], [6.513, 7.357, 7.237], [4.322, 9.316, 5.077], [1.129, 7.496, 5.163], [5.702, 10.098, 9.327], [9.853, 8.306, 1.851]]}}, "structure_relaxed_by_dft": {"cubic_cell_side_angstrom": 11.134, "positions_angstrom": {"Hf": [[0.742, 4.096, 5.828], [9.847, 1.704, 6.797], [2.761, 0.462, 10.16], [2.568, 8.41, 10.622]], "O": [[1.757, 1.294, 8.516], [10.024, 3.618, 2.129], [3.826, 10.336, 3.278], [1.056, 0.531, 3.243], [1.564, 1.711, 0.144], [9.453, 1.032, 2.968], [6.598, 2.629, 4.366], [2.942, 7.91, 4.13], [7.221, 2.472, 1.013], [10.01, 1.133, 0.1], [4.589, 1.989, 5.766], [2.078, 2.655, 5.731], [6.695, 10.634, 2.505], [7.584, 4.848, 2.902], [4.106, 2.082, 10.025], [7.555, 3.898, 9.932], [2.375, 7.658, 1.273], [10.805, 11.018, 6.342], [3.942, 10.771, 8.666], [8.748, 6.274, 7.595], [5.126, 5.341, 3.523], [1.698, 4.886, 1.463], [6.844, 0.399, 8.161], [10.455, 7.675, 5.937], [5.033, 7.305, 1.691], [7.835, 8.43, 6.055], [4.77, 8.672, 10.502], [3.115, 10.705, 5.851], [10.117, 9.129, 8.558], [10.349, 4.427, 10.345], [3.085, 10.266, 0.575], [0.863, 9.625, 4.664], [3.719, 2.533, 2.516], [10.661, 2.073, 4.939], [1.812, 4.144, 9.855], [9.807, 0.854, 8.6], [10.239, 6.377, 1.053], [6.824, 5.644, 5.945], [4.66, 7.886, 6.703], [8.207, 2.804, 6.448], [4.842, 4.599, 0.733], [3.723, 4.597, 6.911], [8.838, 9.489, 0.541], [1.085, 5.762, 6.916], [0.194, 7.521, 3.249], [5.954, 5.985, 8.597], [1.851, 8.202, 7.032], [1.538, 9.973, 9.626], [1.649, 5.438, 4.34], [5.884, 2.882, 7.726], [8.443, 0.326, 5.63], [10.132, 4.747, 4.792], [7.031, 8.779, 8.586], [5.882, 10.593, 5.526], [5.858, 8.176, 3.878], [3.318, 6.65, 9.893], [8.259, 7.494, 3.234], [7.257, 6.434, 0.886], [10.881, 3.302, 7.465], [6.207, 0.01, 10.907], [0.831, 7.315, 9.886], [9.65, 9.718, 3.507], [0.253, 9.405, 1.094]], "Ta": [[6.568, 6.594, 2.705], [10.683, 11.075, 4.383]], "Y": [[5.416, 6.404, 10.692], [6.328, 2.119, 9.884], [10.499, 10.244, 10.356], [3.088, 3.383, 0.443], [3.249, 6.21, 2.688], [10.693, 7.143, 8.034], [1.835, 9.431, 2.621], [11.127, 5.373, 2.845], [3.119, 1.235, 4.262], [8.087, 0.42, 1.211], [5.766, 3.312, 2.365], [7.613, 4.455, 7.912], [0.1, 2.519, 9.562], [0.017, 1.811, 1.761], [1.588, 10.353, 7.315], [8.565, 4.561, 0.626], [3.477, 2.546, 7.615], [5.246, 4.244, 5.458], [8.778, 3.004, 3.976], [7.515, 9.687, 4.238], [8.817, 6.524, 5.269], [3.128, 6.453, 7.751], [8.564, 10.029, 7.467], [5.08, 9.657, 1.54]], "Zr": [[6.494, 1.36, 6.227], [0.773, 5.569, 10.842], [6.517, 7.34, 7.235], [4.324, 9.294, 5.084], [1.134, 7.485, 5.185], [5.69, 10.091, 9.294], [9.847, 8.296, 1.849]]}}, "run_times": ["melt and quench on the learned potential PET-MAD-S 1.6 (with VASP's single points, to correct its pressure), 6 runs (100 to 103 atoms): 7,815 to 13,052 s each on 4 vCPUs (AMD EPYC).", "r²SCAN+rVV10 relaxation in VASP, 6 runs (100 to 103 atoms): 311 to 625 s each on 16 vCPUs (AMD EPYC, Intel Xeon).", "r²SCAN response to a field in VASP, 4 runs (100 to 103 atoms): 1,234 to 2,660 s each on 16 vCPUs (AMD EPYC, Intel Xeon).", "r²SCAN+rVV10 force constants in VASP, 4 runs (100 to 103 atoms): 588 to 962 s each on 16 vCPUs (AMD EPYC).", "r²SCAN+rVV10 elastic constants in VASP, 6 runs (100 to 103 atoms): 792 to 2,028 s each on 16 vCPUs (AMD EPYC, Intel Xeon).", "HSE06 levels in VASP, 4 runs (100 to 103 atoms): 292 to 420 s each on 16 vCPUs (AMD EPYC).", "r²SCAN optical spectrum in VASP, 4 runs (100 to 103 atoms): 579 to 1,170 s each on 16 vCPUs (AMD EPYC, Intel Xeon)."]}